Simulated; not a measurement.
{"formula": "La12GeSi5", "space_group": "Immm", "property": "magnetic ground state among collinear orders", "method": {"name": "r²SCAN", "program": "dft", "known_error": "On metals with no moment on V to Ni or in an f shell in our tests, it told rightly whether a magnet has a net moment or is an antiferromagnet in 4 of 7, gave moments to 7 of 18 that have no magnetic order, and made weak magnets' moments several times too large. Its competing phases and elements may have used any of our builds. Put on one zero, their energies agreed within 0.13 meV per atom in nine of ten, but about one magnetic run in fifty ended in another state."}, "notes": ["The moments are spins alone, and a site's is that within a sphere whose radius is about 0.4 of its atom's shortest bond.", "A label such as La1 counts that element's sites, in the structure's order."], "caution": "Some of these results are doubtful; see the notes after them.", "structure": {"cell": {"a": 9.774, "b": 10.267, "c": 10.693}, "sites": [["La", "8l", 0, 0.1986, 0.2611], ["La", "8m", 0.2849, 0, 0.178], ["La", "8n", 0.237, 0.3189, 0], ["Ge", "2a", 0, 0, 0], ["Si", "2c", 0.5, 0.5, 0], ["Si", "4h", 0, 0.3812, 0.5], ["Si", "4j", 0.5, 0, 0.3887]], "relaxed_in": "r²SCAN", "starting_structure": "a calculated one from the Alexandria database"}, "values": {"magnetic_order": "antiferromagnetic", "kind_of_order_is_decided_in_this_method": false, "net_moment_μB_per_formula_unit": 0.0, "site_moments_μB": {"La1": [0.15, -0.15]}, "list_of_orders": [{"order": "the ground state's order (spins opposed in all of the La1–La1 pairs at 4.08 Å)", "energy_meV_per_magnetic_atom": -2.2}, {"order": "parallel spins (0.1 μB on La)", "energy_meV_per_magnetic_atom": 0}, {"order": "no moments", "energy_meV_per_magnetic_atom": 5.5}]}, "ground_state": {"method": "r²SCAN", "program": "dft", "energy_above_hull_meV_per_atom": 48}, "notes_on_the_results": {"notes": ["By their coarse meshes of k-points, the list's energies can be several meV off.", "The magnetic order is undecided, since the lowest states are too close to rank with confidence. One of them has a net moment of 2.2 μB per formula unit, and the values are for another. Spins are opposed in all of the La1–La1 pairs at 4.08 Å and in all at 5.00 Å. The spins form alternating (110) layers, 2.8 to 4.3 Å apart. DFT often gives a metal weak moments that the real one lacks, so this one's may not be real.", "This is the lowest state found from ten collinear starts. The list's distances and energies, per magnetic atom, are from rougher runs with fewer k-points, on the structure relaxed from parallel spins. With the full k-points, and relaxed only where that promised a gain, this state lies 2.4 meV per magnetic atom below parallel spins. Relaxing this order promised next to no gain, so its structure is the one to which the parallel start relaxed. The atoms that count as magnetic here are 1/3 of the La."]}}